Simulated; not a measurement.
{"formula": "LaZrNbN3", "space_group": "P2_1/m", "property": "Bader charges", "method": {"name": "r²SCAN, with Bader's analysis of the density", "program": "our DFT code", "known_error": "In our tests on over 100 crystals, our DFT code's and VASP's mean charges of an element differed by 0.01 e in the median, and by about 0.3 e at most, in perchlorates, where our DFT code's match a calculation with all the electrons."}, "notes": ["Sites are numbered by element in the order of the structure's list, and are given only where an element's atoms differ by 0.05 e or more.", "A Bader charge is not an oxidation state: in a salt it's usually smaller, and in an alloy it also counts how the atoms share the space.", "Our own script averages the atoms' charges, and gives any maximum of the density on a bond between two like atoms of a non-metal or metalloid to those atoms.", "Electrons between the atoms, as in an electride, count as an atom's unless the density has a maximum there."], "values": {"mean_charges_e": {"La": 1.66, "Zr": 2.07, "Nb": 1.6, "N": -1.78}, "charges_of_unlike_sites_e": {"N1": -1.8, "N2": -1.79, "N3": -1.74}, "mean_basin_volumes_Å3": {"La": 17.8, "Zr": 12.0, "Nb": 13.0, "N": 12.6}}, "structure": {"cell": {"a": 5.788, "b": 3.328, "c": 8.59, "beta": 103.38}, "sites": [["La", "2e", 0.1444, 0.25, 0.1915], ["Zr", "2e", 0.732, 0.25, 0.4504], ["Nb", "2e", 0.3798, 0.25, 0.8637], ["N", "2e", 0.0665, 0.25, 0.6536], ["N", "2e", 0.5334, 0.25, 0.6505], ["N", "2e", 0.7363, 0.25, 0.0152]], "relaxed_in": "r²SCAN", "starting_structure": "a calculated one from the Alexandria database"}, "ground_state": {"method": "r²SCAN", "program": "our DFT code", "energy_above_hull_meV_per_atom": 18, "magnetic_order": "none"}, "run_times": {"this_property": ["Our DFT code, r²SCAN single point with Bader charges (12 atoms, 560 k-points): 14 s on 16 vCPUs (AMD EPYC)."]}}